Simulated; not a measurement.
{"formula": "KTl2CeBr6", "space_group": "P2_1/c", "property": "magnetic ordering temperature, exchange couplings and magnons", "method": {"name": "r²SCAN+U (U = 1 eV on Ce) fit to collinear orders' energies, with a classical Monte Carlo", "program": "The DFT code and UppASD 6.0.2", "known_error": "Our tests had too few crystals with such spins to give its error."}, "notes": ["These values belong to the calculated collinear order, which may well not be the real one, and another order would have others.", "The couplings are from the energies of collinear orders, with the relaxed crystal held. 13 runs were made, in cells of up to 40 atoms. The k-meshes have 8 to 12 points.", "The remaining notes are on the crystal's structure and ground state.", "In our tests on UO₂, CeO₂ and CeF₃, the gap in r²SCAN+U was about 1 to 3 eV too narrow (against the measured gaps in Chen and Kaltsoyannis, J. Phys. Chem. C 126, 11426, 2022; Lukens et al., Chemical Science, 2023; and Itoh et al., Journal of Luminescence, 2009).", "r²SCAN+U can choose the wrong magnetic order, or give one to a crystal that really has none."], "caution": "Some of these results are doubtful; see the notes after them.", "structure": {"cell": {"a": 7.736, "b": 8.617, "c": 13.235, "beta": 121.77}, "sites": [["K", "2a", 0, 0, 0], ["Tl", "4e", 0.2005, 0.0859, 0.7348], ["Ce", "2d", 0.5, 0, 0.5], ["Br", "4e", 0.1366, 0.1691, 0.4506], ["Br", "4e", 0.2595, 0.7142, 0.4201], ["Br", "4e", 0.4063, 0.0627, 0.2593]], "relaxed_in": "r²SCAN+U (U = 1 eV on Ce)", "starting_structure": "a calculated one from the Alexandria database"}, "values": {"curie_temperature_K": null}, "ground_state": {"method": "r²SCAN+U", "program": "dft", "energy_above_hull_meV_per_atom": 22, "magnetic_order": "ferromagnetic", "kind_of_order_is_decided_in_this_method": false}, "notes_on_the_results": {"notes": ["The fit is too poor for any of the figures below to be given as a value. Such a misfit comes from couplings of more than two spins, from orbitals that are filled differently in different orders, or from longer couplings than could be fitted.", "They are fitted to E = −Σ J e·e over pairs of unit vectors, so a positive J favours parallel spins. There are 4 couplings, out to 8.6 Å, which take in those of longer bonds. Of the couplings, 2 are too small to tell from none, and taken as none. The fit misses the energies by 0.00 meV per spin, where those energies span 0.00 meV per spin. The spins are Ce 1.0 μB, by the orders' net moments. Spin–orbit coupling is left out, and the functional describes the f moments of Ce badly, so what follows may be far from the truth.", "No coupling reaches 0.01 meV, so its spins are as good as free, and there are no values.", "The remaining notes are on the crystal's structure and ground state.", "The magnetic order is undecided, since the lowest states are too close to rank with confidence. The spins lie 7.7 Å or more apart and hardly couple, so they would be paramagnetic at all but the lowest temperatures."]}, "run_times": {"this_property": ["r²SCAN+U single point, 12 runs (spin-polarised): from 32 s (20 atoms, 12 k-points) to 1.9 min (40 atoms, 8 k-points) on 16 vCPUs, summing to 14 min.", "r²SCAN+U single point (20 atoms, 12 k-points, spin-polarised): 2.4 min on 4 vCPUs (Intel Xeon).", "Together these used 4.0 vCPU-hours."]}}